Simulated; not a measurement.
{"formula": "Ca7Mg2N6", "space_group": "C2/m", "property": "electric field gradients and quadrupole couplings", "method": {"name": "r²SCAN", "program": "dft", "known_error": "In our tests on 74 crystals, 83 quadrupole couplings of various elements lay typically 10% from the measured ones, and within 25% four times in five, though small ones can be far off."}, "notes": ["The gradients are for atoms at rest. Vzz is the tensor's principal value of largest size. A coupling is the size of eQVzz/h, for the isotope's tabulated quadrupole moment Q (Stone, IAEA, INDC(NDS)-0833, 2021). A site's number counts its element's sites in the structure's order.", "The remaining notes are on the crystal's structure and ground state.", "The gap in r²SCAN is typically 20 to 30% too narrow, by our tests."], "caution": "Some of these results are doubtful; see the notes after them.", "structure": {"cell": {"a": 6.076, "b": 12.546, "c": 6.393, "beta": 94.23}, "sites": [["Ca", "2a", 0, 0, 0], ["Ca", "4h", 0, 0.123, 0.5], ["Ca", "8j", 0.1515, 0.328, 0.8261], ["Mg", "4i", 0.3786, 0, 0.6721], ["N", "4i", 0.2568, 0, 0.3416], ["N", "8j", 0.2412, 0.3554, 0.1966]], "relaxed_in": "r²SCAN", "starting_structure": "a calculated one from the Alexandria database"}, "values": {"sites": {"Ca1": {"Vzz_1e21_V_per_m2": -2.98, "asymmetry": 0.76, "isotope": "43Ca", "quadrupole_coupling_size_MHz": 2.94, "highest_NQR_line_MHz": 0.592}, "Ca2": {"Vzz_1e21_V_per_m2": -8.13, "asymmetry": 0.47, "isotope": "43Ca", "quadrupole_coupling_size_MHz": 8.02, "highest_NQR_line_MHz": 1.68}, "Ca3": {"Vzz_1e21_V_per_m2": -4.34, "asymmetry": 0.39, "isotope": "43Ca", "quadrupole_coupling_size_MHz": 4.28, "highest_NQR_line_MHz": 0.903}, "Mg": {"Vzz_1e21_V_per_m2": 0.95, "asymmetry": 0.78, "isotope": "25Mg", "quadrupole_coupling_size_MHz": 4.58, "highest_NQR_line_MHz": 1.26}, "N1": {"Vzz_1e21_V_per_m2": -0.73, "asymmetry": 0.82, "Vzz_axis": "along b", "isotope": "14N", "quadrupole_coupling_size_MHz": 0.362, "highest_NQR_line_MHz": 0.346}, "N2": {"Vzz_1e21_V_per_m2": 2.67, "asymmetry": 0.72, "Vzz_axis": "at 87° to its shortest bond (to Mg)", "isotope": "14N", "quadrupole_coupling_size_MHz": 1.32, "highest_NQR_line_MHz": 1.23}}}, "ground_state": {"method": "r²SCAN", "program": "dft", "energy_above_hull_meV_per_atom": 81, "magnetic_order": "none"}, "notes_on_the_results": {"notes": ["By Löwdin's projections, N1's p orbital along the axis of Vzz holds 1.52 electrons, and the two across it 1.52 each on average; N2's p orbital along the axis of Vzz holds 1.42 electrons, and the two across it 1.51 each on average. These counts move charge from anions to cations, so they compare only between sites with like neighbours, and to about 0.03 electron. In our tests an imbalance of under 0.2 electron followed the gradient poorly.", "Where the asymmetry is near 1, Vzz's sign and axis say little."]}, "run_times": {"this_property": ["r²SCAN single point with electric field gradients (15 atoms, 160 k-points): 6 s on 16 vCPUs (AMD EPYC).", "r²SCAN single point (15 atoms, 160 k-points): 10 s on 16 vCPUs (AMD EPYC).", "Together these used 4.3 vCPU-minutes."]}}